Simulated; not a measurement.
{"material": "amorphous Zr₀.₇La₀.₃O₁.₈₅ on In₂AsP", "family": "amorphous insulators on silicon, germanium and other cubic channels", "design": {"channel": "In2AsP", "host": "Zr", "guest": "La", "share": 0.3, "nitrogen": 0}, "what": "one cell of amorphous Zr₀.₇La₀.₃O₁.₈₅", "formula": "La10Zr24O63", "method": "Quenched from the melt with the learned potential PET-MAD, which also gave the vibrations, and relaxed with its cell in r²SCAN (our DFT code). The gap with vibrations is from one snapshot, so its difference from the gap at rest is noisy. A gap is at Γ. It passes over one filled level for every 20 anions, and up to as many empty ones that are spread over fewer than ten atoms. The optical permittivity is from r²SCAN in VASP.", "check_against_measurements": {"summary": "This method failed its check, against internal photoemission from one group on 12 channels and photoemission from seven groups on silicon. Between channels, a change in the insulator's conduction edge over the channel's valence edge was 0.68 eV off (root mean square), where 0.5 was allowed and predicting no change gives 0.70. A change of insulator was 0.69 eV off for electrons, against 0.64, and 0.87 for holes, against 0.92. Without silica, both were about twice as far off as predicting no change. Against internal photoemission, the conduction edges of insulators other than silica lay 0.5 eV too low on silicon, on average, and 0.5 eV too high on germanium. Barriers for holes were 0.7 eV too high on average, and Al₂O₃'s and HfO₂'s on silicon 0.9 to 2.3 eV too high. Nine of the alloy channels weren't compared, SiGe among them. The channel's gap, which the barrier for electrons subtracts, is unchecked, as are the density, the permittivity and the bonds.", "properties": {}}, "caveats": ["By our own rule, a cell is partly crystallised if its cations' strongest Bragg peak is over half a perfect crystal's. Glassy ones have 0.15 to 0.4 of it, and some lie between.", "The hybrid's gaps of these glasses can miss those of real films by about 2 eV either way. Silica's is 9.9 eV against a measured 8.9 (Afanas'ev and Stesmans, 2000)."], "quench_ps": 13.8, "partly_crystallised": false, "density_g_cm3": 5.543, "optical_permittivity_zz": 4.297, "gap_ev": {"r2scan": 4.424, "hse06": 5.486, "dielectric_dependent_pbe0": 6.087, "dielectric_dependent_pbe0_with_vibrations": 5.819}, "cations": {"La": {"anions_around": 7.0, "median_bond_angstrom": 2.469}, "Zr": {"anions_around": 6.25, "median_bond_angstrom": 2.112}}, "largest_force_left_ev_angstrom": 0.035, "structure_from_learned_potential": {"lattice_angstrom": [[11.109, 0.0, 0.0], [0.0, 11.109, 0.0], [0.0, 0.0, 11.109]], "sites_fractional": [["La", 0.5985, 0.4154, 0.0965], ["O", 0.0487, 0.6034, 0.5816], ["O", 0.9875, 0.0871, 0.7531], ["O", 0.2417, 0.772, 0.4781], ["Zr", 0.2646, 0.392, 0.2988], ["Zr", 0.8581, 0.5911, 0.0472], ["Zr", 0.5271, 0.3955, 0.4253], ["Zr", 0.892, 0.7216, 0.5794], ["O", 0.6038, 0.2754, 0.2718], ["O", 0.9882, 0.8082, 0.4413], ["O", 0.3519, 0.4891, 0.429], ["Zr", 0.6569, 0.8479, 0.1127], ["O", 0.4904, 0.0346, 0.3783], ["O", 0.379, 0.6414, 0.6395], ["O", 0.2883, 0.5548, 0.184], ["Zr", 0.6666, 0.6403, 0.3317], ["Zr", 0.2248, 0.5894, 0.5233], ["O", 0.5837, 0.7852, 0.7632], ["La", 0.9135, 0.9296, 0.2848], ["O", 0.5279, 0.7427, 0.4027], ["O", 0.228, 0.9708, 0.6823], ["O", 0.5975, 0.6738, 0.1511], ["O", 0.5675, 0.5569, 0.7453], ["O", 0.6898, 0.3218, 0.4771], ["Zr", 0.9545, 0.5288, 0.3357], ["La", 0.26, 0.9332, 0.0687], ["O", 0.5019, 0.0901, 0.6912], ["O", 0.889, 0.1663, 0.9586], ["Zr", 0.2747, 0.3249, 0.0008], ["La", 0.0347, 0.5092, 0.7772], ["La", 0.4103, 0.9032, 0.777], ["O", 0.7604, 0.749, 0.9808], ["O", 0.5912, 0.017, 0.1491], ["O", 0.3838, 0.3272, 0.1466], ["La", 0.7239, 0.4409, 0.6584], ["La", 0.935, 0.8687, 0.8801], ["O", 0.1349, 0.2153, 0.9603], ["Zr", 0.4106, 0.6725, 0.1191], ["O", 0.1132, 0.9412, 0.2141], ["O", 0.0056, 0.6686, 0.9446], ["Zr", 0.476, 0.15, 0.229], ["O", 0.1854, 0.2157, 0.6735], ["O", 0.2536, 0.7216, 0.0261], ["O", 0.4047, 0.3306, 0.8636], ["O", 0.4665, 0.8764, 0.5742], ["Zr", 0.7799, 0.2533, 0.3288], ["Zr", 0.3912, 0.8706, 0.3991], ["O", 0.8128, 0.9557, 0.0827], ["O", 0.3819, 0.8271, 0.2209], ["O", 0.4649, 0.3615, 0.6123], ["O", 0.1145, 0.9468, 0.9203], ["O", 0.2256, 0.4721, 0.6701], ["Zr", 0.8233, 0.1793, 0.7813], ["O", 0.9592, 0.4434, 0.0026], ["Zr", 0.9867, 0.2717, 0.0732], ["Zr", 0.1431, 0.581, 0.0665], ["O", 0.7963, 0.2704, 0.1401], ["O", 0.2571, 0.0029, 0.4359], ["O", 0.9967, 0.8402, 0.6774], ["O", 0.1731, 0.2574, 0.3992], ["O", 0.1316, 0.5085, 0.3748], ["O", 0.5467, 0.5041, 0.2824], ["O", 0.9224, 0.3564, 0.383], ["O", 0.8463, 0.6088, 0.7178], ["O", 0.5632, 0.2091, 0.0321], ["Zr", 0.6047, 0.6622, 0.8988], ["O", 0.301, 0.1059, 0.1933], ["La", 0.6573, 0.004, 0.5303], ["La", 0.3467, 0.1652, 0.5547], ["O", 0.7243, 0.8014, 0.5588], ["Zr", 0.7287, 0.1166, 0.0501], ["O", 0.4017, 0.2664, 0.3733], ["Zr", 0.1169, 0.9007, 0.5385], ["O", 0.9113, 0.3371, 0.7203], ["O", 0.2097, 0.477, 0.9264], ["O", 0.7179, 0.5193, 0.9552], ["Zr", 0.3964, 0.4716, 0.7334], ["O", 0.6862, 0.0701, 0.8757], ["O", 0.7763, 0.0813, 0.3584], ["Zr", 0.152, 0.0974, 0.3047], ["O", 0.4682, 0.5628, 0.9754], ["O", 0.7427, 0.8021, 0.2682], ["O", 0.9999, 0.1632, 0.2183], ["O", 0.3515, 0.0793, 0.894], ["O", 0.7926, 0.5263, 0.213], ["O", 0.5045, 0.8078, 0.9907], ["La", 0.0118, 0.2307, 0.5548], ["O", 0.8316, 0.6099, 0.4344], ["O", 0.0036, 0.6215, 0.1816], ["Zr", 0.5257, 0.1848, 0.8465], ["O", 0.0336, 0.0452, 0.4522], ["O", 0.6129, 0.5539, 0.5039], ["Zr", 0.552, 0.7059, 0.5964], ["O", 0.7978, 0.1266, 0.6149], ["O", 0.6663, 0.29, 0.7961], ["Zr", 0.1571, 0.0919, 0.8091], ["O", 0.1435, 0.3745, 0.1418]]}, "structure_after_r2scan": {"lattice_angstrom": [[11.04, -0.018, 0.133], [-0.018, 11.277, 0.163], [0.133, 0.163, 11.04]], "sites_fractional": [["La", 0.6003, 0.4144, 0.096], ["O", 0.0572, 0.6193, 0.5928], ["O", 0.9848, 0.0799, 0.7672], ["O", 0.2451, 0.7749, 0.4779], ["Zr", 0.2619, 0.3951, 0.3017], ["Zr", 0.8617, 0.5927, 0.0418], ["Zr", 0.524, 0.3964, 0.4267], ["Zr", 0.8911, 0.7207, 0.577], ["O", 0.6019, 0.2787, 0.2756], ["O", 0.9917, 0.8101, 0.4381], ["O", 0.3501, 0.4889, 0.427], ["Zr", 0.6598, 0.8495, 0.1089], ["O", 0.4911, 0.0382, 0.3835], ["O", 0.3755, 0.6386, 0.6398], ["O", 0.2832, 0.5567, 0.1846], ["Zr", 0.6687, 0.6399, 0.3291], ["Zr", 0.226, 0.5919, 0.5241], ["O", 0.5803, 0.783, 0.7594], ["La", 0.9119, 0.9334, 0.2851], ["O", 0.5297, 0.743, 0.4021], ["O", 0.2263, 0.9748, 0.68], ["O", 0.6004, 0.6785, 0.1521], ["O", 0.5621, 0.5569, 0.748], ["O", 0.6858, 0.3207, 0.4806], ["Zr", 0.9535, 0.524, 0.3284], ["La", 0.2684, 0.9343, 0.0717], ["O", 0.5041, 0.0859, 0.6927], ["O", 0.8848, 0.1778, 0.958], ["Zr", 0.2738, 0.3276, 0.0071], ["La", 0.0318, 0.5041, 0.775], ["La", 0.4034, 0.8974, 0.7769], ["O", 0.7651, 0.7508, 0.976], ["O", 0.5916, 0.0138, 0.1544], ["O", 0.383, 0.3336, 0.1504], ["La", 0.7181, 0.4397, 0.6588], ["La", 0.9414, 0.8722, 0.8779], ["O", 0.1367, 0.2168, 0.9611], ["Zr", 0.4135, 0.6724, 0.1257], ["O", 0.1144, 0.947, 0.2132], ["O", 0.0115, 0.6667, 0.9359], ["Zr", 0.4773, 0.1533, 0.2313], ["O", 0.1828, 0.2135, 0.672], ["O", 0.2629, 0.7254, 0.023], ["O", 0.4052, 0.325, 0.868], ["O", 0.4659, 0.8738, 0.574], ["Zr", 0.7766, 0.2527, 0.3325], ["Zr", 0.3942, 0.8726, 0.3992], ["O", 0.8159, 0.9588, 0.0791], ["O", 0.3831, 0.8254, 0.2232], ["O", 0.4618, 0.3632, 0.6152], ["O", 0.1248, 0.9424, 0.9208], ["O", 0.2226, 0.4686, 0.6677], ["Zr", 0.8195, 0.1801, 0.7823], ["O", 0.9585, 0.4437, 0.9977], ["Zr", 0.9844, 0.2748, 0.0733], ["Zr", 0.1497, 0.5875, 0.0562], ["O", 0.7944, 0.2705, 0.1425], ["O", 0.2569, 0.0023, 0.4307], ["O", 0.987, 0.844, 0.6736], ["O", 0.1693, 0.2545, 0.3947], ["O", 0.126, 0.5074, 0.3828], ["O", 0.5455, 0.5065, 0.2803], ["O", 0.9201, 0.3533, 0.3812], ["O", 0.8427, 0.602, 0.7123], ["O", 0.5599, 0.2067, 0.0401], ["Zr", 0.6064, 0.6636, 0.8987], ["O", 0.3045, 0.1102, 0.1878], ["La", 0.6571, 0.0023, 0.5371], ["La", 0.3454, 0.1572, 0.554], ["O", 0.7241, 0.7993, 0.5551], ["Zr", 0.7284, 0.1176, 0.0549], ["O", 0.399, 0.2685, 0.3765], ["Zr", 0.1164, 0.8998, 0.5363], ["O", 0.9082, 0.3343, 0.7137], ["O", 0.2193, 0.4796, 0.9222], ["O", 0.7208, 0.5237, 0.9532], ["Zr", 0.3908, 0.4682, 0.7371], ["O", 0.6837, 0.0712, 0.8823], ["O", 0.7724, 0.0816, 0.3601], ["Zr", 0.1519, 0.0993, 0.3008], ["O", 0.4724, 0.5651, 0.9845], ["O", 0.7484, 0.7993, 0.2629], ["O", 0.9973, 0.1614, 0.2172], ["O", 0.355, 0.0719, 0.8951], ["O", 0.7928, 0.5261, 0.2101], ["O", 0.5088, 0.8082, 0.9907], ["La", 0.0093, 0.2259, 0.5514], ["O", 0.8385, 0.6084, 0.4321], ["O", 0.0075, 0.6187, 0.1735], ["Zr", 0.5208, 0.1766, 0.851], ["O", 0.033, 0.0437, 0.4514], ["O", 0.6117, 0.5535, 0.5014], ["Zr", 0.55, 0.7034, 0.595], ["O", 0.8034, 0.121, 0.6178], ["O", 0.6622, 0.2858, 0.7959], ["Zr", 0.1558, 0.0938, 0.8131], ["O", 0.1401, 0.3753, 0.1424]]}, "run_times": ["r²SCAN and HSE06 on the channel's crystal in our DFT code (8 atoms): 118 s on 16 vCPUs (AMD EPYC).", "melt, quench and vibrations of the glass with PET-MAD, 6 runs (97 atoms): 1,274 to 2,112 s each on 4 vCPUs (AMD EPYC, Intel Xeon).", "r²SCAN relaxation of the glass in our DFT code, 6 runs (97 atoms): 145 to 419 s each on 16 vCPUs (AMD EPYC).", "levels of the glass in our DFT code, once with HSE06 and twice with dielectric-dependent PBE0, 6 runs (97 atoms): 240 to 477 s each on 16 vCPUs (AMD EPYC, Intel Xeon).", "melt and quench of the insulator on the channel with PET-MAD, 10 runs (234 atoms): 1,081 to 1,976 s each on 16 vCPUs (AMD EPYC).", "r²SCAN relaxation of the stack in our DFT code, 10 runs (234 atoms): 307 to 572 s each on 16 vCPUs (AMD EPYC, Intel Xeon)."]}